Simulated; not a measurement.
{"formula": "YSc2N3", "space_group": "P-3m1", "property": "dielectric response", "method": {"name": "r²SCAN perturbation theory, at 0 K", "program": "dft", "known_error": "In our tests against measurements, in r²SCAN, electronic permittivities over 5, in transition metals' compounds, were typically 16% too high (12 crystals), and static ones over 40 were from 6 to 130% too high, the largest worst (8, mostly measured at room temperature)."}, "notes": ["In our tests on crystals that have gaps under 1.5 eV and no Pb or Bi, the electronic permittivity was up to 40% off.", "The indices and the reflectance, at normal incidence, hold well below the gap and above the vibrations, and the polarisability is by Clausius and Mossotti's relation. A single permittivity is a mean over directions, and the single index and the reflectance follow from the mean electronic permittivity. The principal indices are listed lowest first, and the birefringence is their spread.", "Tensors have x along a and y in the plane of a and b, and a Born tensor is that of the atom at its site's listed position, with a row for each direction of the field. An element's sites are numbered in the structure's order.", "The listed frequencies are harmonic, at Γ and transverse, with each degenerate set given once. Stability away from Γ wasn't calculated."], "caution": "Some of these results are doubtful; see the notes after them.", "values": {"static_permittivity": 59.2, "electronic_permittivity": 10.2, "ionic_permittivity": 49.0, "refractive_index": 3.19, "principal_refractive_indices": [3.186, 3.186, 3.21], "birefringence": 0.024, "reflectance_below_the_gap": 0.274, "electronic_polarisability_Å3_per_formula_unit": 13.5, "static_permittivity_tensor": [[59.2, 0, 0], [0, 59.2, 0], [0, 0, 59.2]], "electronic_permittivity_tensor": [[10.2, 0, 0], [0, 10.2, 0], [0, 0, 10.3]], "born_charges_e": [{"site": "Y", "mean": 4.47, "tensor": [[4.28, 0, 0], [0, 4.28, 0], [0, 0, 4.84]]}, {"site": "Sc", "mean": 4.1, "tensor": [[4.17, 0, 0], [0, 4.17, 0], [0, 0, 3.95]]}, {"site": "N1", "mean": -4.14, "tensor": [[-4.18, 0, 0], [0, -4.18, 0], [0, 0, -4.05]]}, {"site": "N2", "mean": -4.26, "tensor": [[-4.22, 0, 0], [0, -4.22, 0], [0, 0, -4.34]]}], "infrared_active_frequencies_cm-1": [149, 244, 254, 330, 393, 625], "permittivity_that_each_adds": [0.25, 14.6, 32.4, 1.7, 0.0, 0.0], "other_optical_frequencies_cm-1": [174, 374, 389, 635], "highest_polar_longitudinal_frequency_cm-1": 625}, "structure": {"cell": {"a": 3.278, "c": 8.029}, "sites": [["Y", "1a", 0, 0, 0], ["Sc", "2d", "1/3", "2/3", 0.3404], ["N", "1b", 0, 0, 0.5], ["N", "2d", "1/3", "2/3", 0.8198]], "relaxed_in": "r²SCAN", "starting_structure": "a calculated one from the Open Quantum Materials Database"}, "ground_state": {"method": "r²SCAN", "program": "dft", "energy_above_hull_meV_per_atom": 54, "magnetic_order": "none"}, "notes_on_the_results": {"notes": ["The k-mesh may be coarse for the vibrations. It wasn't refined further, since a small error in their forces would change the static permittivity by under 4%.", "The least direct gap is only 1.12 eV in r²SCAN, whose gaps are usually too narrow, so the electronic permittivity and the figures that follow from it may be too large. In our tests r²SCAN's ε∞ was 7% above measurement in GaAs, but 29% in Cu₂O, whose band edge has d states.", "Of the 49.0 that the ions add to the mean permittivity, 32.4 comes from the vibration at 254 cm⁻¹ (kinetic energy 80% N and 14% Sc) and 14.6 from that at 244 cm⁻¹ (73% N and 26% Y). The lowest vibration that adds 0.1 or more is at 149 cm⁻¹ (53% Y and 45% Sc), and adds 0.25. The polar vibrations' mean frequency, weighted by what each adds and taken over inverse squares, is 251 cm⁻¹.", "The lowest optical vibration's kinetic energy is 53% Y and 45% Sc, and the highest one's 86% N and 14% Sc.", "The structure's symmetry forbids piezoelectricity.", "The remaining notes are on the crystal's structure and ground state.", "In r²SCAN, a gap as narrow as this crystal's is often half the real one, or less."]}, "run_times": {"this_property": ["r²SCAN DFPT Γ-point phonons, permittivity and Born charges with their ground state (6 atoms, 400 k-points, 1,176-point k-mesh for the density and further k-points of its own for the field's response): 26 s on 16 vCPUs (AMD EPYC)."]}}